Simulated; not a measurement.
{"formula": "Sc4CoSe", "space_group": "Pnma", "property": "magnetic ground state among collinear orders", "method": {"name": "r²SCAN", "program": "dft", "known_error": "On metals of V to Ni other than oxides and halides in our tests, it told rightly whether a magnet has a net moment or is an antiferromagnet in 82 of 96, made strong magnets' net moments 14% too large on average, and gave moments to 13 of 22 that have no magnetic order. Its competing phases and elements may have used any of our builds. Put on one zero, their energies agreed within 0.13 meV per atom in nine of ten, but about one magnetic run in fifty ended in another state."}, "notes": ["The moments are spins alone, and a site's is that within a sphere whose radius is about 0.4 of its atom's shortest bond.", "A label such as Sc1 counts that element's sites, in the structure's order.", "Plain r²SCAN's moments in the antiferromagnetic metals that we tested were about right where the measured ones are large, but 1 to 2 μB too high where those are about 2 μB or less. Plain r²SCAN also gives moments, small or large, to many metals that have no magnetic order."], "caution": "Some of these results are doubtful; see the notes after them.", "structure": {"cell": {"a": 7.28, "b": 3.672, "c": 17.396}, "sites": [["Sc", "4c", 0.0006, 0.25, 0.0687], ["Sc", "4c", 0.0422, 0.25, 0.7836], ["Sc", "4c", 0.1388, 0.25, 0.5492], ["Sc", "4c", 0.1425, 0.25, 0.3517], ["Co", "4c", 0.255, 0.25, 0.9474], ["Se", "4c", 0.2577, 0.25, 0.1918]], "relaxed_in": "r²SCAN", "starting_structure": "a calculated one from the Alexandria database"}, "values": {"magnetic_order": "antiferromagnetic", "kind_of_order_is_decided_in_this_method": false, "net_moment_μB_per_formula_unit": 0.0, "site_moments_μB": {"Sc1": [0.05, -0.05], "Sc2": [0.04, -0.04], "Sc3": [0.05, -0.05], "Co": [0.27, -0.27]}, "list_of_orders": [{"order": "spins opposed in all of the Co–Co pairs at 4.41 Å, none at 4.53 Å, all at 7.28 Å and half at 7.77 Å", "energy_meV_per_magnetic_atom": -2.9}, {"order": "the ground state's order (spins opposed in all of the Co–Co pairs at 4.41 Å, all at 4.53 Å, none at 7.28 Å and all at 7.77 Å)", "energy_meV_per_magnetic_atom": -2.7}, {"order": "spins opposed in all of the Co–Co pairs at 7.28 Å (0.2 μB on only half of the Co)", "energy_meV_per_magnetic_atom": -2.4}, {"order": "spins opposed in all of the Co–Co pairs at 4.41 Å, all at 4.53 Å, none at 7.28 Å and none at 7.77 Å", "energy_meV_per_magnetic_atom": -2.0}, {"order": "no moments", "energy_meV_per_magnetic_atom": 0}]}, "ground_state": {"method": "r²SCAN", "program": "dft", "energy_above_hull_meV_per_atom": 56}, "notes_on_the_results": {"notes": ["By their coarse meshes of k-points, the list's energies can be several meV off.", "The magnetic order is undecided, since the lowest states are too close to rank with confidence. The values are for one of them. Spins are parallel out to 3.67 Å, and opposed in all of the Co–Co pairs at 4.41 Å and in all at 4.53 Å. The spins form alternating (100) layers, 3.6 Å apart. DFT often gives a metal weak moments that the real one lacks, so this one's may not be real.", "This is the lowest state found from 11 collinear starts. The list's distances and energies, per Co, are from rougher runs with fewer k-points, on the structure relaxed from parallel spins. With the full k-points, and relaxed only where that promised a gain, this state lies 2.6 meV per Co below the state without moments. Relaxing this order promised next to no gain, so its structure is the one to which the parallel start relaxed. The order that is lowest in the list has no final run to set against this one, so the pattern of the opposed spins is in doubt."]}}